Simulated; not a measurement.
{"formula": "Ca2Ni4Ge3P", "space_group": "P4mm", "property": "orbital make-up of the electronic states", "method": {"name": "r²SCAN, with Löwdin's projections of the states", "program": "our DFT code", "known_error": "In our tests on 61 crystals, our DFT code and VASP agreed within 0.05 eV on a centre and 1 point on a share nine times in ten, but another choice of orbitals often changes a share by 10 to 60% of itself, and typically moves a centre by 0.1 eV, or by 0.3 for an early metal's d and 0.7 for a metal's p."}, "notes": ["Our DFT code projects the states on free atoms' orbitals, made orthogonal by Löwdin's method, and our own script averages over energy, so counts and shares are approximate.", "A shell's centre is the mean energy of the middle 80% of its filled states, over all its element's atoms, and its marks are the means around their 10% and 90% points. Its count includes its share of the bonds, so a formally empty shell has one too.", "Energies are from the Fermi level, and states are counted down to −12 eV, or −17 for Ge 4s, Ge 4p and P 3p. A shell may have gaps between its marks, so its centre is a mean and needn't be a level. Weight in a distant band can pull a mark far out, and the centre too.", "Densities of states are of both spins, and are converged to about 5%, except beside narrow peaks and in dips. Those at the Fermi level are averaged over about 0.1 eV, so beside a steep edge they take in its tail.", "The rest of the states lies in shells that aren't named, such as most elements' outer s, or in no orbital, as between the atoms. Most metals' empty p shells aren't projected on, so their neighbours' counts and shares take in part of that weight.", "The empty d shell of Ca is projected on for the shares, and not for the counts.", "The d shell of Ca is wide enough to take in part of the neighbours' states, so its weight at the Fermi level can be too high."], "structure": {"cell": {"a": 4.003, "c": 9.852}, "sites": [["Ca", "1a", 0, 0, 0], ["Ca", "1b", 0.5, 0.5, 0.4926], ["Ni", "2c", 0.5, 0, 0.2351], ["Ni", "2c", 0.5, 0, 0.7493], ["Ge", "1a", 0, 0, 0.3615], ["Ge", "1a", 0, 0, 0.6268], ["Ge", "1b", 0.5, 0.5, 0.8716], ["P", "1b", 0.5, 0.5, 0.1295]], "relaxed_in": "r²SCAN", "starting_structure": "a calculated one, made by putting other elements into a structure from the Materials Project or the Crystallography Open Database and relaxing it with the learned potential PET-OMat"}, "values": {"filled_shells": {"Ni 3d": {"electrons_per_atom": 8.9, "centre_eV": -2.16, "lower_mark_eV": -3.7, "upper_mark_eV": -0.8}, "Ge 4s": {"electrons_per_atom": 1.5, "centre_eV": -9.17, "lower_mark_eV": -10.9, "upper_mark_eV": -4.3}, "Ge 4p": {"electrons_per_atom": 3.3, "centre_eV": -3.43, "lower_mark_eV": -6.2, "upper_mark_eV": -0.8}, "P 3p": {"electrons_per_atom": 4.0, "centre_eV": -4.46, "lower_mark_eV": -6.4, "upper_mark_eV": -1.2}}, "states_at_the_fermi_level_per_eV_per_atom": 0.57, "mean_states_per_eV_per_atom_in_ranges_from_the_fermi_level": {"−1.5 to 0 eV": 0.67, "−0.3 to 0 eV": 0.66, "0 to 0.3 eV": 0.51, "0 to 1.5 eV": 0.36}, "shares_at_the_fermi_level_percent": {"Ni 3d": 51, "Ge 4p": 21, "Ca 3d": 12, "P 3p": 7, "Ge 4s": 2, "the rest": 7}, "states_at_the_fermi_level_per_eV_per_atom_of_its_element": {"Ca 3d": 0.34, "Ni 3d": 0.74, "Ge 4s": 0.043, "Ge 4p": 0.4, "P 3p": 0.38}}, "ground_state": {"method": "r²SCAN", "program": "our DFT code", "energy_above_hull_meV_per_atom": 1, "magnetic_order": "none"}, "notes_on_the_results": {"notes": ["Within 1.5 eV of the Fermi level the density of states, per eV and atom and averaged over about 0.1 eV, is highest (1.01) at the lower end of that range. Within 1.5 eV of the Fermi level it is lowest (0.23) at the upper end of that range."]}, "run_times": {"this_property": ["Our DFT code, r²SCAN single point with density of states, 2 runs (10 atoms, 324 k-points, 1,792-point k-mesh for the density of states): 30 to 32 s each on 16 vCPUs (AMD EPYC).", "Of these, the runs added for the analysis of the shells (methods run: r²SCAN) used 8.0 vCPU-minutes.", "Of these, the runs added for the analysis of the Fermi level (methods run: r²SCAN) used 8.5 vCPU-minutes.", "A calculation may also rest on runs that weren't added for it."]}}